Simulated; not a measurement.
{"formula": "MnPaNpO6", "space_group": "P2_1/c", "property": "electric field gradients and quadrupole couplings", "method": {"name": "r²SCAN+U (U = 1.7 eV on Mn and 1 eV on Np)", "program": "dft", "known_error": "In our tests on 74 crystals, none a known magnet or with a U, 83 quadrupole couplings lay typically 10% from the measured ones, but small ones can be far off, and in four salts with nearly degenerate d orbitals Fe's Mössbauer splittings were mostly 1.6 to 3 times too large."}, "notes": ["The gradients are for atoms at rest. Vzz is the tensor's principal value of largest size. A coupling is the size of eQVzz/h, for the isotope's tabulated quadrupole moment Q (Stone, IAEA, INDC(NDS)-0833, 2021). A site's number counts its element's sites in the structure's order.", "Spin–orbit coupling is left out, which can move the gradients at and beside Pa and Np. In our tests it moved some heavy elements' by next to nothing, and Bi's in Bi₂Se₃ by over half.", "The gradients are those of the magnetic state, whose order, uneven filling of the orbitals or slight distortion can give a site a gradient or an asymmetry that the structure's symmetry forbids. Where it makes a site's atoms differ, the largest is given. An NQR line leaves out the hyperfine field of that order, which would split it.", "The remaining notes are on the crystal's structure and ground state.", "Few compounds of Pa have been made, so a missing competing phase is likelier than usual.", "The ground state's moments on neptunium are the spins alone, without the orbital moments that spin–orbit coupling brings. The real moments on neptunium, and their order, may be quite different, or they may vanish.", "In our tests on oxides, the gap in r²SCAN with a U missed measured ones by 0.5 eV on average, and was about as often too wide as too narrow.", "r²SCAN+U can choose the wrong magnetic order, or give one to a crystal that really has none."], "caution": "Some of these results are doubtful; see the notes after them.", "structure": {"cell": {"a": 5.837, "b": 10.45, "c": 8.463, "beta": 101.12}, "sites": [["Mn", "4e", 0.1811, 0.2456, 0.4788], ["Pa", "4e", 0.2671, 0.5748, 0.3475], ["Np", "4e", 0.2875, 0.5807, 0.8477], ["O", "4e", 0.0827, 0.0946, 0.8516], ["O", "4e", 0.0854, 0.7449, 0.4022], ["O", "4e", 0.0965, 0.0813, 0.3507], ["O", "4e", 0.3887, 0.5488, 0.1134], ["O", "4e", 0.3922, 0.5418, 0.6088], ["O", "4e", 0.4946, 0.24, 0.6378]], "relaxed_in": "r²SCAN+U (U = 1.7 eV on Mn and 1 eV on Np)", "starting_structure": "a calculated one from the Alexandria database"}, "values": {"sites": {"Mn": {"Vzz_1e21_V_per_m2": -2.34, "asymmetry": 0.41, "Vzz_axis": "at 25° to its shortest bond (to O)", "isotope": "55Mn", "quadrupole_coupling_size_MHz": 18.6, "highest_NQR_line_MHz": 5.43}, "Pa": {"Vzz_1e21_V_per_m2": null}, "Np": {"Vzz_1e21_V_per_m2": null}, "O1": {"Vzz_1e21_V_per_m2": 2.24, "asymmetry": 0.65, "isotope": "17O", "quadrupole_coupling_size_MHz": 1.39, "highest_NQR_line_MHz": 0.389}, "O2": {"Vzz_1e21_V_per_m2": 2.69, "asymmetry": 0.91, "isotope": "17O", "quadrupole_coupling_size_MHz": 1.67, "highest_NQR_line_MHz": 0.447}, "O3": {"Vzz_1e21_V_per_m2": -3.07, "asymmetry": 0.94, "isotope": "17O", "quadrupole_coupling_size_MHz": 1.9, "highest_NQR_line_MHz": 0.507}, "O4": {"Vzz_1e21_V_per_m2": -1.96, "asymmetry": 0.11, "isotope": "17O", "quadrupole_coupling_size_MHz": 1.21, "highest_NQR_line_MHz": 0.363}, "O5": {"Vzz_1e21_V_per_m2": -1.03, "asymmetry": 0.31, "isotope": "17O", "quadrupole_coupling_size_MHz": 0.64, "highest_NQR_line_MHz": 0.188}, "O6": {"Vzz_1e21_V_per_m2": -3.26, "asymmetry": 0.78, "isotope": "17O", "quadrupole_coupling_size_MHz": 2.02, "highest_NQR_line_MHz": 0.553}}}, "ground_state": {"method": "r²SCAN+U", "program": "dft", "energy_above_hull_meV_per_atom": 123, "magnetic_order": "antiferromagnetic", "kind_of_order_is_decided_in_this_method": false}, "notes_on_the_results": {"notes": ["In 10²¹ V/m², Vzz comes out as −29.8 (asymmetry 0.25) at Pa and −20.7 (asymmetry 0.49) at Np. That isn't given as a value, since the f shell may be partly filled, and this calculation can't be relied on for which of its orbitals are filled.", "By Löwdin's projections, Mn's d orbitals hold 5.21 electrons, and dxy + dx²−y² − (dxz + dyz)/2 − dz² is −0.01, with z along the axis of Vzz. These counts move charge from anions to cations, so they compare only between sites with like neighbours, and to about 0.03 electron. A positive imbalance makes Vzz more positive, but uneven p orbitals, which aren't counted, often outweigh it.", "Where the asymmetry is near 1, Vzz's sign and axis say little.", "The remaining notes are on the crystal's structure and ground state.", "The crystal's relaxation began in space group P-31c with 18 atoms in the primitive cell, and didn't keep that symmetry.", "Against the structure on which the magnetic orders were first compared, the lowest one's relaxation strains the crystal by up to 11.6% and shifts atoms by up to 1.86 Å.", "The electrons with a U may settle in several states, and this is the lowest that a search found in this cell. An order of f orbitals can distort a crystal far more here than it really does."]}, "run_times": {"this_property": ["r²SCAN+U single point with electric field gradients (72 atoms, 48 k-points, spin-polarised): 8.6 min on 16 vCPUs (Intel Xeon).", "r²SCAN+U single point (72 atoms, 48 k-points, spin-polarised): 14 min on 16 vCPUs (Intel Xeon).", "Together these used 6.0 vCPU-hours."]}}